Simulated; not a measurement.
{"formula": "VIrPd2", "space_group": "Amm2", "property": "orbital make-up of the electronic states", "method": {"name": "r²SCAN, with Löwdin's projections of the states", "program": "our DFT code", "known_error": "In our tests on 61 crystals, our DFT code and VASP agreed within 0.05 eV on a centre and 1 point on a share nine times in ten, but another choice of orbitals often changes a share by 10 to 60% of itself, and typically moves a centre by 0.1 eV, or by 0.3 for an early metal's d and 0.7 for a metal's p."}, "notes": ["Our DFT code projects the states on free atoms' orbitals, made orthogonal by Löwdin's method, and our own script averages over energy, so counts and shares are approximate.", "A shell's centre is the mean energy of the middle 80% of its filled states, over all its element's atoms, and its marks are the means around their 10% and 90% points. Its count includes its share of the bonds, so a formally empty shell has one too.", "Energies are from the Fermi level, and states are counted down to −12 eV, or −17 for V 3d. A shell may have gaps between its marks, so its centre is a mean and needn't be a level. Weight in a distant band can pull a mark far out, and the centre too.", "Densities of states are of both spins, and are converged to about 5%, except beside narrow peaks and in dips. Those at the Fermi level are averaged over about 0.1 eV, so beside a steep edge they take in its tail.", "The rest of the states lies in shells that aren't named, such as most elements' outer s, or in no orbital, as between the atoms. Most metals' empty p shells aren't projected on, so their neighbours' counts and shares take in part of that weight.", "These states are calculated without spin–orbit coupling, which would split Ir 5d.", "The remaining notes are on the crystal's structure and ground state.", "r²SCAN can give a metal moments that are too large, or that the real one lacks, and can choose the wrong order."], "caution": "The crystal's structure or ground state is in some doubt; see the notes after the results.", "values": {"filled_shells": {"V 3d": {"electrons_per_atom": 3.7, "centre_eV": -2.28, "lower_mark_eV": -5.3, "upper_mark_eV": -0.4}, "Ir 5d": {"electrons_per_atom": 7.9, "centre_eV": -3.24, "lower_mark_eV": -5.7, "upper_mark_eV": -0.8}, "Pd 4d": {"electrons_per_atom": 9.2, "centre_eV": -3.6, "lower_mark_eV": -5.6, "upper_mark_eV": -1.2}}, "states_at_the_fermi_level_per_eV_per_atom": 0.73, "mean_states_per_eV_per_atom_in_ranges_from_the_fermi_level": {"−1.5 to 0 eV": 0.96, "−0.3 to 0 eV": 0.87, "0 to 0.3 eV": 0.64, "0 to 1.5 eV": 1.12}, "shares_at_the_fermi_level_percent": {"Pd 4d": 36, "V 3d": 30, "Ir 5d": 25, "the rest": 9}, "states_at_the_fermi_level_per_eV_per_atom_of_its_element": {"V 3d": 0.86, "Ir 5d": 0.74, "Pd 4d": 0.53}}, "structure": {"cell": {"a": 4.379, "b": 5.495, "c": 9.393}, "sites": [["V", "2a", 0, 0, 0], ["V", "2b", 0.5, 0, 0.3224], ["Ir", "4d", 0, 0.2477, 0.2482], ["Pd", "2a", 0, 0, 0.495], ["Pd", "2b", 0.5, 0, 0.827], ["Pd", "4e", 0.5, 0.2467, 0.0749]], "relaxed_in": "r²SCAN", "starting_structure": "a calculated one from the Open Quantum Materials Database"}, "ground_state": {"method": "r²SCAN", "program": "our DFT code", "energy_above_hull_meV_per_atom": 91, "magnetic_order": "antiferromagnetic", "kind_of_order_is_decided_in_this_method": false}, "notes_on_the_results": {"notes": ["Within 1.5 eV of the Fermi level the density of states, per eV and atom and averaged over about 0.1 eV, is highest (1.56) at +1.15 eV. Within 1.5 eV of the Fermi level it is lowest (0.60) at +0.15 eV.", "The remaining notes are on the crystal's structure and ground state.", "The magnetic order is undecided, since the lowest states are too close to rank with confidence."]}, "run_times": {"this_property": ["Our DFT code, r²SCAN single point with density of states (16 atoms, 256 k-points, 1,568-point k-mesh for the density of states, spin-polarised): 2.9 min on 16 vCPUs (Intel Xeon)."]}}